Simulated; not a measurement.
{"formula": "RbHgBeF6", "space_group": "C2", "property": "orbital make-up of the electronic states", "method": {"name": "r²SCAN, with Löwdin's projections of the states", "program": "our DFT code", "known_error": "In our tests on 61 crystals, our DFT code and VASP agreed within 0.05 eV on a centre and 1 point on a share nine times in ten, but another choice of orbitals often changes a share by 10 to 60% of itself, and typically moves a centre by 0.1 eV, or by 0.3 for an early metal's d and 0.7 for a metal's p."}, "notes": ["Our DFT code projects the states on free atoms' orbitals, made orthogonal by Löwdin's method, and our own script averages over energy, so counts and shares are approximate.", "A shell's centre is the mean energy of the middle 80% of its filled states, over all its element's atoms, and its marks are the means around their 10% and 90% points. Its count includes its share of the bonds, so a formally empty shell has one too.", "What a shell has below the lowest energy that is counted, as in the 2s bands of N, O and F, is left out, so its count can be short.", "Energies are from the valence-band top, and states are counted down to −12 eV, or −17 for Rb 4p and Hg 5d. A shell may have gaps between its marks, so its centre is a mean and needn't be a level. Weight in a distant band can pull a mark far out, and the centre too.", "The shares of the highest filled and the lowest empty state are means over any states that are degenerate with them. Those within 0.3 eV can differ, since a flatter band nearby can outweigh that state.", "The rest of the states lies in shells that aren't named, such as most elements' outer s, or in no orbital, as between the atoms. Most metals' empty p shells aren't projected on, so their neighbours' counts and shares take in part of that weight.", "These states are calculated without spin–orbit coupling, which would split Hg 5d and Rb 4p.", "The remaining notes are on the crystal's structure and ground state.", "r²SCAN can choose the wrong magnetic order, or give one to a crystal that really has none."], "caution": "The crystal's structure or ground state is in some doubt; see the notes after the results.", "values": {"filled_shells": {"Rb 4p": {"electrons_per_atom": 6.0, "centre_eV": -7.08, "lower_mark_eV": -7.2, "upper_mark_eV": -6.8}, "Hg 5d": {"electrons_per_atom": 9.5, "centre_eV": -4.88, "lower_mark_eV": -6.0, "upper_mark_eV": -1.5}, "F 2p": {"electrons_per_atom": 5.6, "centre_eV": -2.18, "lower_mark_eV": -4.6, "upper_mark_eV": -0.9}}, "shares_within_0.3_eV_of_the_valence_band_top_percent": {"F 2p": 68, "Hg 5d": 28, "the rest": 4}, "shares_within_0.3_eV_of_the_conduction_band_bottom_percent": {"F 2p": 63, "Hg 5d": 30, "the rest": 6}, "shares_of_the_highest_filled_state_percent": {"F 2p": 69, "Hg 5d": 27, "the rest": 4}, "shares_of_the_lowest_empty_state_percent": {"F 2p": 63, "Hg 5d": 31, "the rest": 7}}, "structure": {"cell": {"a": 5.389, "b": 9.197, "c": 5.885, "beta": 92.06}, "sites": [["Rb", "2a", 0, 0, 0], ["Hg", "2b", 0, 0.2916, 0.5], ["Be", "2b", 0, 0.6155, 0.5], ["F", "4c", 0.1822, 0.5164, 0.3772], ["F", "4c", 0.1612, 0.7127, 0.6672], ["F", "4c", 0.1703, 0.2895, 0.8064]], "relaxed_in": "r²SCAN", "starting_structure": "a calculated one from the Alexandria database"}, "ground_state": {"method": "r²SCAN", "program": "our DFT code", "energy_above_hull_meV_per_atom": 49, "magnetic_order": "antiferromagnetic"}, "notes_on_the_results": {"notes": ["The highest energy at which Rb 4p holds most of the states is −6.96 eV, and the next band begins 0.35 eV above that.", "The remaining notes are on the crystal's structure and ground state.", "The crystal's relaxation moved far from the starting structure.", "Where a spin is spread over several atoms, as here, the gap in r²SCAN was typically about half of HSE06's in our tests."]}, "run_times": {"this_property": ["Our DFT code, r²SCAN single point with density of states (18 atoms, 120 k-points, 660-point k-mesh for the density of states, spin-polarised): 2.8 min on 16 vCPUs (Intel Xeon)."]}}